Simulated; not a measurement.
{"formula": "Ag2SnTeSe2", "space_group": "Cmc2_1", "property": "quasiparticle band gap", "method": {"name": "G₀W₀ from HSE06 with the DFT code's correction for the incomplete basis, without phonons or spin–orbit coupling, but for the values that name the coupling", "program": "The DFT code, with the basis correction from", "known_error": "In our tests on 27 compounds of Ag, G₀W₀ from HSE06 with the basis correction and the self-energy's diagonal alone missed 14 measured band gaps by 0.3 eV on average (by 11% in the median) and by 0.8 at worst, and was too wide in 13 and too narrow in 1. It lay from 0.01 eV above to 1.25 eV above the 13 measured optical gaps, which excitons can lower, and differed from them by 20% in the median. Spin–orbit coupling was included in 1 of those tests."}, "notes": ["For the gap with spin–orbit coupling, each band edge is moved as the coupling moves it in r²SCAN.", "The remaining notes are on the crystal's structure and ground state.", "The ground state's two gaps alone don't show whether spin–orbit coupling has inverted the bands."], "values": {"band_gap_eV": 1.07, "gap_type": "direct", "valence_top_at": "Γ", "conduction_bottom_at": "Γ", "least_direct_gap_eV": 1.07, "numerical_error_eV": 0.26, "quasiparticle_weight_at_valence_top": 0.75, "quasiparticle_weight_at_conduction_bottom": 0.77, "gap_between_the_same_states_in_HSE06_eV": 0.75, "gap_between_the_same_states_with_bare_exchange_eV": 6.0, "band_gap_with_spin_orbit_eV": 0.97, "least_direct_gap_with_spin_orbit_eV": 0.97}, "structure": {"cell": {"a": 12.781, "b": 7.557, "c": 7.246}, "sites": [["Ag", "8b", 0.1724, 0.1549, 0], ["Sn", "4a", 0, 0.3161, 0.4534], ["Te", "4a", 0, 0.3271, 0.8446], ["Se", "8b", 0.1682, 0.1672, 0.3611]], "relaxed_in": "r²SCAN+rVV10", "starting_structure": "a calculated one from the Alexandria database"}, "ground_state": {"method": "r²SCAN+rVV10", "program": "dft", "energy_above_hull_meV_per_atom": 61, "band_gap_eV": 0.24, "band_gap_with_spin_orbit_eV": 0.15, "magnetic_order": "none"}, "notes_on_the_results": {"notes": ["On 27 k-points, with the screening and the empty bands cut off at 100 eV, G₀W₀'s gap is an unconverged 0.80 eV between the final edge states. Extrapolating the mesh, from 8 and 27 points, changes that by +0.06 eV. The DFT code's own correction for the incomplete basis, taken from two further runs on that finer mesh, one without it and one with it and with the program's own choice of bands and screening cutoff, changes it by +0.20 eV. The numerical error is about ±0.26 eV, mostly from the basis. The basis's share of that error isn't measured for this crystal, but is taken as 40% of the correction, and at least 0.25 eV.", "The compact d levels of Ag converge very slowly with the basis in GW, so where they form a band edge, the gap rests on the DFT code's correction for that basis, and may be off by a few tenths of an eV.", "With the coupling, r²SCAN's least direct gap is 0.18 eV. Its bands are taken not to be inverted, since the states on the gap's two sides don't exchange their weights on the elements.", "As is usual, this G₀W₀ takes only the self-energy's diagonal, and linearises the quasiparticle equation. The weights Z are from the runs without the basis correction.", "The DFT code gives the quasiparticle levels and their correction for the basis, and our own scripts extrapolate them in k-points and interpolate them onto a denser mesh of k-points."]}, "run_times": {"this_property": ["G₀W₀@HSE06 quasiparticle energies with their ground state (12 atoms, 2×2×2 k-mesh, 895 bands, 100 eV screening cutoff): 86 s on 4 vCPUs (AMD EPYC).", "G₀W₀@HSE06 quasiparticle energies with their ground state (12 atoms, 3×3×3 k-mesh, 895 bands, 100 eV screening cutoff): 51 s on 60 vCPUs (Intel Xeon).", "r²SCAN+rVV10 single point with band energies, 2 runs (12 atoms, 72 k-points): 15 s (bands at 2 k-points) and 17 s (bands at 7 k-points) on 4 vCPUs (AMD EPYC).", "G₀W₀@HSE06 quasiparticle energies without the basis correction, with their ground state (12 atoms, 3×3×3 k-mesh, 895 bands, 100 eV screening cutoff): 4.0 min on 4 vCPUs (Intel Xeon).", "G₀W₀@HSE06 quasiparticle energies with the basis correction, with their ground state (12 atoms, 3×3×3 k-mesh, 551 bands, 100 eV screening cutoff): 4.2 min on 4 vCPUs (Intel Xeon).", "r²SCAN single point, 2 runs (12 atoms): 8 s (36 k-points) and 26 s (5×5×5 k-mesh) on 4 vCPUs.", "r²SCAN single point with band energies, 3 runs (12 atoms, 72 k-points): from 17 s (bands at 4 k-points) to 1.8 min (bands at 76 k-points) on 4 vCPUs (Intel Xeon), summing to 2.4 min.", "r²SCAN+SOC single point with band energies, 2 runs (12 atoms, 48 k-points): 21 s (bands at 9 k-points) and 26 s (with a search for the band edges over many further k-points) on 16 vCPUs (AMD EPYC).", "r²SCAN single point with band energies, 2 runs (12 atoms): 14 s (72 k-points, bands at 2 k-points) and 14 s (48 k-points, bands at 9 k-points) on 4 vCPUs (AMD EPYC).", "Together these used 2.0 vCPU-hours."]}}